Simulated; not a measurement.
{"property": "capture of carriers at a defect's level", "host": "crystalline InGaZnO₄, with Ga and Zn ordered in rows", "formula": "InGaZnO4", "space_group": "P2/m", "defect": "Al on a site of Ga next to Li on a site of Zn", "symbol": "Al_Ga–Li_Zn", "level": "(0/-1)", "series": ["Capture at the levels of Al_Ga–Li_Zn in crystalline InGaZnO₄, with Ga and Zn ordered in rows", "Capture at the (0/-1) level of Al_Ga in crystalline InGaZnO₄, with Ga and Zn ordered in rows, alone and with a neighbouring defect", "Capture at the (0/-1) level of Li_Zn in crystalline InGaZnO₄, with Ga and Zn ordered in rows, alone and with a neighbouring defect"], "method": "Every value is calculated by DFT, and not measured, in our plane-wave PAW DFT code. Each is under its method's name: the screened hybrid HSE06; DD-r²SCAN, which is r²SCAN with a share of 1/ε∞ = 0.247 of unscreened exact exchange; the middle-range hybrid HISS; or plain r²SCAN, whose gap is too narrow. The cell has 168 sites, on r²SCAN's lattice, with one mean-value k-point and smooth cutoffs centred on 510 eV (HSE06 and HISS) and 540 eV (DD-r²SCAN and r²SCAN). Each charge's start came from a search of many sites, shapes and spins in r²SCAN and HSE06, on an earlier build. HSE06 relaxed those starts. To find two states that a downhill path joins, one charge's structure is then given the other charge and relaxed. Each method relaxed both states at those spins, and followed each along the line through the minima, with closed shells kept unpolarised. Lower electronic states were searched for at both minima's structures, and not at the other points. The points take a looser SCF tolerance than the default, which moved a test's energy by under 0.2 meV. Where the carrier leaves its orbital on the defect, the difference of the two curves is extended as a straight line. Levels have Kumagai and Oba's correction (Phys. Rev. B 89, 195205), and count from that method's own band edges. The ions beyond the cell are added, as a second vibration that a point charge displaces, to the relaxation energies, Huang–Rhys factors, light, barriers and cross-sections. Cross-sections follow Alkauskas, Yan and Van de Walle (Phys. Rev. B 90, 075202), on each method's anharmonic curves. All take HSE06's electron–phonon coupling with the bands within 26 meV of the edge, uncorrected for the cell's charge, and a point charge's Sommerfeld factor at HSE06's harmonic mean mass. That analysis is by our own code. There is no spin–orbit coupling, dispersion term, vibrational entropy or narrowing of the gap by vibrations.", "lab_check": {"result": "This kind missed most of the marks that were set before it was compared with measurements. Only its levels passed. The figures are HSE06's, mostly for Si, Ge and GaN, and no gate oxide or silicon nitride was checked.", "levels": "Passed in HSE06 and DD-r²SCAN, and missed in the other two. 55 of 57 were found, and missed by 0.13 eV on average (10% of the gap), and by up to 0.67. DD-r²SCAN's missed by 0.13, HISS's by 0.18 and r²SCAN's by 0.28. Differences within a host missed by 0.14 eV, which is 90% of their mean size, though those over 0.2 eV had the right sign in 93% of pairs. The only three in oxides (Ga₂O₃ and ZnO) were all about 0.4 eV too shallow (34 to 71% of their depth). HSE06's gaps of GaN and AlN are 8% too narrow, and the other hybrids' 5 to 16% too wide. Oxides' gaps may be further off.", "relaxation_energies": "Missed. 20 were too large by 0.17 eV on average (53% of the measured mean), as an offset and not a factor, and the other hybrids' were larger still. In GaN about 0.07 eV of that comes from how the measured ones are defined. Changes within a host were good to 28%, and those over 0.1 eV had the right sign in 96% of pairs. Ten phonon energies were 37% too low, largely as they leave out the ions beyond the cell.", "light": "Missed. All 16 energies were too low, by 0.45 eV on average (17%; DD-r²SCAN's missed by 12% and HISS's by 11%) and by up to 1.3 in ZnO, though changes over 0.2 eV within a host all had the right sign. Ten widths in GaN were within 11% on average, but their order was unreliable.", "cross_sections": "Missed badly. 30 of 44 got a value. The 16 that release under three times their relaxation energy were off by a median factor of 10, and by up to 10⁵. The other 14 were off by a median factor of about 6,000, and by up to 10¹⁰ or more, nearly all too low, as were all 7 at attractive centres.", "barriers": "Missed. The cross-sections' own had a value for only 11, which missed by 0.02 eV on average, or as much as their size. Of the 16 classical barriers on the curves, 8 were under 0.1 eV, and the rest were 0.12 to 2.3 eV. So a high barrier or a small cross-section here doesn't show that the real capture is slow."}, "known_error": "A random sample, of 69 levels of 25 defects, was repeated in HSE06 in a cell about twice as large, at one k-point. In gaps over 2 eV the levels moved by 0.3% of the gap on average, the relaxation energies by 1.5% of their mean and the barriers by 5% of theirs. In narrower gaps those were 1.3%, 7% and 27%, the last mostly in a few cases. Cross-sections typically moved under twofold, but at worst by over 10⁵ (in Ge). By the later, fuller set of those repeats, about one in nine distances between the minima, and one in seven Huang–Rhys factors, moved by 10% or more. Searching 26 crossings in all coordinates changed their barriers by about 20% of their mean, and lowered 5 by over 0.1 eV. In a small cell, VASP's HSE06 repeated 172 sums of the two relaxation energies to 0.3% of their mean in the wider gaps, and to 0.5% in the narrower. In one more it ended in another electronic state, and was 55% higher. A barrier that rests on an extended curve is rough. Searching 61 defects again, with three times the random moves, found a lower state at 7 of their 183 stable charges (4%).", "definitions": "Q is the mass-weighted distance along the straight line from the higher charge's minimum (x = 0) to the lower's (x = 1). A charge's relaxation energy is its energy at the other's structure above its own minimum. Its phonon energy is from the cell's curvature along Q about that minimum, and its Huang–Rhys factor counts the phonons in its relaxation. A barrier on the curves is the least classical energy at which the two states meet, with the carrier at its band's edge. Tunnelling or a crossing off the line can make a real activation energy far lower, and a repulsive centre's field adds to it. Marcus's is (released − λ)²/4λ, for the mean relaxation energy λ, where the two are within twofold. A capture is inverted if it releases more than the final charge's relaxation energy. Light's energies are vertical ones, between the level and that band's edge. They're given where they lie in the gap and both charges keep the carrier on the defect, and don't show that it glows. A width is at half height, for a Gaussian. It takes one vibration along the line for all those in the cell, and so is narrower than they would give wherever soft and stiff ones both take part. A cross-section is for direct capture by many phonons alone, into one final structure, and is the coefficient over √(3kT/m), with the density-of-states mass. It leaves out capture through excited or hydrogen-like states, other vibrations, Auger capture and light, so a real one can be far larger. The carrier is taken to be in its band, though many oxides trap holes by themselves. A host's atom between the sites, with an empty site beside it, has sometimes just swung aside by about 1 Å, with its bonds whole. A small v is a vacancy.", "notes_with_values_in_HSE06_unless_they_name_another_method": ["Some of these results are doubtful; see the notes after them."], "band_gap_eV": {"HSE06": 3.02, "DD-r²SCAN": 4.08, "HISS": 4.04, "r²SCAN": 1.79}, "level_above_valence_band_eV": {"HSE06": 0.51, "DD-r²SCAN": 1.14, "HISS": 1.0, "r²SCAN": 0.09}, "distance_between_the_minima_u½Å": {"HSE06": 2.37, "DD-r²SCAN": 2.58, "HISS": 2.7, "r²SCAN": 0.58}, "longest_move_of_an_atom_Å": {"HSE06": 0.13, "DD-r²SCAN": 0.15, "HISS": 0.16, "r²SCAN": 0.04}, "part_of_each_relaxation_energy_from_ions_beyond_the_cell_eV": 0.26, "states": [{"charge": 0, "net_spin_μB": 1, "structure_in_HSE06": "One Li lies on a 5-fold site of Zn, with 4 O at 1.87 to 2.02 Å. One Al lies on a 5-fold site of Ga, with 5 O at 1.79 to 1.95 Å. Those two atoms are 3.34 Å apart.", "relaxation_is_a_rough_one_from_an_extended_curve_in": "HSE06, DD-r²SCAN, HISS and r²SCAN", "relaxation_energy_eV": {"HSE06": 0.94, "DD-r²SCAN": 1.1, "HISS": 1.26, "r²SCAN": 0.28}, "phonon_energy_meV": {"HSE06": 32, "DD-r²SCAN": 33, "HISS": 34, "r²SCAN": 24}, "Huang_Rhys_factor": {"HSE06": 25.0, "DD-r²SCAN": 29.0, "HISS": 33.0, "r²SCAN": 4.7}}, {"charge": -1, "net_spin_μB": 0, "structure_in_HSE06": "One Li lies on a 5-fold site of Zn, with 5 O at 1.96 to 2.47 Å. One Al lies on a 5-fold site of Ga, with 5 O at 1.81 to 1.98 Å. Those two atoms are 3.14 Å apart.", "relaxation_energy_eV": {"HSE06": 1.19, "DD-r²SCAN": 1.36, "HISS": 1.47, "r²SCAN": 0.3}, "phonon_energy_meV": {"HSE06": 39, "DD-r²SCAN": 39, "HISS": 39, "r²SCAN": 33}, "Huang_Rhys_factor": {"HSE06": 28.0, "DD-r²SCAN": 32.0, "HISS": 34.0, "r²SCAN": 5.0}}], "electron_capture": {"reaction": "Al_Ga–Li_Zn(0) + e⁻ → Al_Ga–Li_Zn(-1)", "centre": "neutral", "energy_released_eV": {"HSE06": 2.51, "DD-r²SCAN": 2.94, "HISS": 3.04, "r²SCAN": 1.7}, "barrier_rests_on_an_extended_curve_in": "r²SCAN", "Marcus's_barrier_eV": {"HSE06": 0.49, "DD-r²SCAN": 0.59, "HISS": 0.52, "r²SCAN": 1.68}, "emitted_light_eV": {"HSE06": 1.32, "DD-r²SCAN": 1.58, "HISS": 1.58, "r²SCAN": 1.4}, "its_width_at_0_K_eV": {"HSE06": 0.55, "DD-r²SCAN": 0.58, "HISS": 0.59, "r²SCAN": 0.34}, "direct_multiphonon_cross_section_at_300_K_cm²": {"HSE06": 2.1e-20, "DD-r²SCAN": 1.4e-21, "HISS": 2.2e-21, "r²SCAN": "under 1e-24"}, "its_range_among_the_hybrids_in_decades": 1.2, "in_HSE06": {"coupling_eV_per_u½Å": 0.0092, "coupling_taken_at": "Al_Ga–Li_Zn(0)", "Sommerfeld_factor_at_300_K": 1.0, "coefficient_at_300_K_cm³_per_s": 5e-13, "cross_section_cm²": {"150 K": 2.3e-21, "450 K": 1.2e-19}, "its_activation_energy_near_300_K_eV": 0.11}}, "hole_capture": {"reaction": "Al_Ga–Li_Zn(-1) + h⁺ → Al_Ga–Li_Zn(0)", "centre": "attractive", "energy_released_eV": {"HSE06": 0.51, "DD-r²SCAN": 1.14, "HISS": 1.0, "r²SCAN": 0.09}, "barrier_rests_on_an_extended_curve_in": "HSE06, DD-r²SCAN, HISS and r²SCAN", "barrier_on_the_curves_eV": {"HSE06": 0.05, "DD-r²SCAN": 0.0, "HISS": 0.02, "r²SCAN": 0.03}, "Marcus's_barrier_eV": {"HSE06": 0.07, "DD-r²SCAN": 0.0, "HISS": 0.02, "r²SCAN": 0.04}, "absorbed_light_that_frees_the_carrier_eV": {"HSE06": 1.7, "DD-r²SCAN": 2.5, "HISS": 2.47, "r²SCAN": 0.39}, "doubts_on_the_cross_section": "A value over 2.1e-14 cm² passes what s-wave scattering allows at 300 K, so it only shows that the capture is very fast.", "direct_multiphonon_cross_section_at_300_K_cm²": {"HSE06": 4.7e-14, "DD-r²SCAN": 4.3e-13, "HISS": 2.3e-13, "r²SCAN": 1.6e-14}, "its_range_among_the_hybrids_in_decades": 1.0, "in_HSE06": {"coupling_eV_per_u½Å": 0.031, "coupling_taken_at": "Al_Ga–Li_Zn(0)", "Sommerfeld_factor_at_300_K": 18.0, "coefficient_at_300_K_cm³_per_s": 3.9e-07, "cross_section_cm²": {"150 K": 6.1e-14, "450 K": 4.2e-14}, "its_activation_energy_near_300_K_eV": -0.01}}, "agreement_between_methods": {"the_level_lies": {"in the gap's lower half": "HSE06, DD-r²SCAN, HISS and r²SCAN"}, "the_lower_barrier_on_the_curves_is": {"the hole's": "HSE06, DD-r²SCAN, HISS and r²SCAN"}, "the_electron's_capture_is": {"inverted": "HSE06, DD-r²SCAN, HISS and r²SCAN"}, "the_hole's_capture_is": {"not inverted": "HSE06, HISS and r²SCAN", "inverted": "DD-r²SCAN"}, "range_of_λ_among_the_hybrids_as_percent_of_its_mean": 24}, "atoms_in_HSE06": {"orbital_that_takes_the_carrier": "By Löwdin's projections at x = 0.5 and one k-point, which can make like atoms differ, it has 57% on O4 (mostly p), 9% on O6 (mostly p) and 6% on O5 (mostly p), and 4% on the half of the atoms that is furthest from the defect.", "bonds_and_near_distances_that_change_most_Å_from_0_to_-1": ["Zn1–O4 2.150 → 1.984", "O4–Ga1 2.018 → 1.878", "O3–Li1 1.874 → 1.958", "O4–Al1 1.881 → 1.809", "O5–Al1 1.885 → 1.944", "In1–O5 2.278 → 2.220"], "columns": "atom | place at x = 0, in Å from the defect's middle | move to x = 1, in Å | moments at x = 0 and 1, in μB | Bader charges likewise", "nearest_atoms": ["Li1 | -0.03 -1.03 -1.31 | 0.02 0.02 0.10 | 0.00 0.00 | 0.89 0.90", "Al1 | 0.03 1.03 1.31 | 0.00 -0.13 -0.02 | 0.01 0.00 | 2.57 2.57", "O1 | 1.60 1.86 1.12 | -0.01 -0.05 0.00 | 0.00 0.00 | -1.49 -1.48", "O2 | -1.55 1.90 1.19 | 0.01 -0.04 0.01 | 0.00 0.00 | -1.48 -1.47", "O3 | -0.05 -1.03 -3.19 | 0.00 0.00 0.02 | 0.00 0.00 | -1.34 -1.33", "O4 | 0.10 -0.85 1.26 | -0.03 -0.06 0.00 | 0.73 0.00 | -0.96 -1.49", "O5 | 0.01 0.88 3.19 | 0.00 0.04 0.04 | 0.06 0.00 | -1.42 -1.43", "O6 | 0.05 0.86 -0.63 | 0.00 0.06 -0.06 | 0.08 0.00 | -1.42 -1.45", "O7 | 1.65 -1.90 -0.69 | 0.04 -0.02 -0.07 | 0.04 0.00 | -1.35 -1.37", "O8 | -1.72 -2.01 -0.84 | -0.02 0.00 -0.06 | 0.01 0.00 | -1.36 -1.37", "Zn1 | -1.72 -2.00 1.35 | 0.10 0.06 -0.01 | 0.01 0.00 | 1.36 1.36", "Ga1 | 1.76 -1.99 1.32 | -0.11 0.07 -0.03 | 0.00 0.00 | 1.99 1.99", "In1 | 1.69 1.87 4.39 | -0.01 -0.01 0.00 | 0.00 0.00 | 1.98 1.97", "O9 | -1.61 -1.95 3.34 | -0.04 -0.02 0.03 | 0.02 0.00 | -1.30 -1.31"]}, "curves_in_HSE06": {"columns": "x | Q in u½Å | the cell's energy in eV above its own minimum, of Al_Ga–Li_Zn(0) | of Al_Ga–Li_Zn(-1). Brackets mark a point that the curve leaves out, as one charge's electrons are changing their state there or before it, and a dash one that wasn't obtained.", "points": ["-1.93 | -4.58 | 2.590 | 6.592", "-1.41 | -3.34 | 1.394 | 4.759", "-0.92 | -2.19 | 0.600 | 3.181", "-0.46 | -1.10 | 0.150 | 1.917", "0.00 | 0.00 | 0.000 | 0.932", "0.25 | 0.59 | 0.042 | 0.536", "0.50 | 1.19 | 0.157 | 0.243", "0.75 | 1.78 | (0.292) | 0.062", "1.00 | 2.37 | (0.345) | 0.000", "1.38 | 3.27 | (0.516) | 0.150", "1.75 | 4.16 | (0.963) | 0.613", "2.12 | 5.03 | – | 1.416", "2.49 | 5.92 | – | 2.619"]}, "host_crystal": {"primitive_cell_Å": ["6.6346 0.0248 0.0275", "-1.6479 2.8543 0.0000", "1.6985 0.9806 8.6074"], "supercell_matrix": [[-2, -3, 1], [0, 3, -1], [-1, -3, -1]], "nearest_image_Å": 13.2, "means_over_directions_in_r²SCAN": {"optical_permittivity": 4.05, "static_permittivity": 11.9, "mean_longitudinal_optical_phonon_meV": 70}, "masses_of_one_band_and_valley_in_HSE06": {"electron": {"density_of_states": 0.25, "harmonic_mean": 0.25}, "hole": {"density_of_states": 2.1, "harmonic_mean": 1.7}}}, "notes_on_the_results": {"notes_with_values_in_HSE06_unless_they_name_another_method": ["In the search for starts this pair at 0 lay above its separated parts at every Fermi level, so there it isn't bound, and would last only while they can't move.", "In HSE06 the carrier changes its orbital on the defect between the minima. The curves keep to one orbital, so barriers beyond that change are less sure.", "In r²SCAN the carrier's orbital reaches across much of the cell, so its values may depend on the cell's size."]}, "run_times": ["HSE06 relaxation and search for lower electronic states in our DFT code, 3 runs (168 atoms): 27 to 34 s each on one H100.", "HSE06 in our DFT code: both charges' relaxations, the points of both curves, and the searches for lower electronic states (168 atoms): 216 s on one H100.", "HSE06 relaxation of the perfect supercell, and band edges in the primitive cell, in our DFT code (168 atoms): 20 s on one H200.", "HSE06 electron–phonon couplings with the band edges in our DFT code (168 atoms): 172 s on one H100.", "DD-r²SCAN in our DFT code: both charges' relaxations, the points of both curves, and the searches for lower electronic states (168 atoms): 261 s on one H100.", "DD-r²SCAN relaxation of the perfect supercell, and band edges in the primitive cell, in our DFT code (168 atoms): 27 s on one H200.", "HISS in our DFT code: both charges' relaxations, the points of both curves, and the searches for lower electronic states (168 atoms): 302 s on one H100.", "HISS relaxation of the perfect supercell, and band edges in the primitive cell, in our DFT code (168 atoms): 41 s on one H200.", "r²SCAN in our DFT code: both charges' relaxations, the points of both curves, and the searches for lower electronic states (168 atoms): 1,056 s on 32 vCPUs (AMD EPYC 9755).", "r²SCAN relaxation of the perfect supercell, and band edges in the primitive cell, in our DFT code (168 atoms): 18 s on 32 vCPUs (AMD EPYC)."]}